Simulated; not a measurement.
{"formula": "CoS", "space_group": "P6_3/mmc", "property": "pair of antisites", "of": {"defect": "Co and S on each other's sites", "charge": 0}, "method": {"name": "r²SCAN supercell, relaxed in a fixed cell", "program": "dft", "known_error": "It wasn't checked against measurement; in our tests larger cells changed it by up to 0.52 eV, and may change it by more where the two atoms aren't neighbours or leave their sites."}, "notes": ["The remaining notes are on the crystal's structure and ground state.", "A real form can lie above another if it is made at high pressure or temperature. DFT can also misrank two forms, as r²SCAN puts rutile above anatase, and hcp Co above bcc.", "A non-collinear magnetic order, of which none was calculated, may be lower.", "Without a U, r²SCAN can turn an insulating sulfide or selenide with moments into a metal, as r²SCAN did GaV₄S₈ in our tests, though most such metals had no gap in HSE06 either.", "r²SCAN can give a metal moments that are too large, or that the real one lacks, and can choose the wrong order."], "caution": "Some of these results are doubtful; see the notes after them.", "values": {"energy_to_exchange_two_nearby_atoms_eV": null}, "structure": {"cell": {"a": 3.419, "c": 5.168}, "sites": [["Co", "2a", 0, 0, 0], ["S", "2c", "1/3", "2/3", 0.25]], "relaxed_in": "r²SCAN", "starting_structure": "a calculated one from the Materials Project"}, "ground_state": {"method": "r²SCAN", "program": "dft", "energy_above_hull_meV_per_atom": 139, "magnetic_order": "antiferromagnetic"}, "notes_on_the_results": {"notes": ["Those differ slightly, which adds to the error of any difference between the runs, and can by itself fail a check.", "Its energy isn't settled. The relaxation of one of its forms didn't finish, and that may lie lower than the rest. It changes the moments of atoms over 5.4 Å away by up to 0.9 μB, so the supercell has left the crystal's magnetic state. In a supercell of 64 atoms that repeats every 10.3 Å, the calculation gave 4.90 eV for the exchange of Co–S (4.36 Å). The swap is set against the supercell relaxed without it, which lies 0.04 eV under the undistorted crystal. The cell's net moment changed by 0.85 μB. A lone swap's energy in this crystal may be very different, so nothing here counts as a value. A learned potential (PET-OMat) finds the crystal itself ready to distort, as DFT does, so DFT started from the undistorted crystal. Other minima weren't looked for, and one may be lower. Co–S (2.35 Å) and Co–S (2.38 Å) don't count, since on relaxing one of the two atoms goes back to its own site. But the exchange of Co–S (2.35 Å) then leaves another defect, with an atom of Co 1.9 Å from the nearest Co site. That takes only about 1.4 eV, on the relaxation's k-points and with no further check, so the crystal may disorder more easily than its swap suggests.", "The remaining notes are on the crystal's structure and ground state.", "The crystal lies 139 meV per atom above another structure of this formula, one from our own calculations in space group F-43m.", "In its magnetic order, a distortion strains the crystal by up to 0.2% and shifts atoms by up to 0.02 Å, which is averaged out in the structure that is given."]}, "run_times": {"this_property": ["The learned potential PET-OMat, relaxations of a supercell with an antisite pair, 2 runs (64 atoms): 29 s (2 defect positions) and 70 s (4 defect positions) on 16 vCPUs (AMD EPYC).", "r²SCAN relaxation in a fixed cell, 2 runs (64 atoms, 3×3×3 k-mesh, spin-polarised): 3.4 h (47 steps) and 4.1 h (21 steps) on 16 vCPUs.", "r²SCAN single point, 8 runs (spin-polarised): from 20 s (8 atoms, 1,536 k-points) to 28 min (64 atoms, 192 k-points) on 16 vCPUs, summing to 49 min.", "r²SCAN single point (8 atoms, 216 k-points, spin-polarised): 14 s on 4 vCPUs (Intel Xeon).", "r²SCAN relaxation in a fixed cell, 4 runs (64 atoms, 3×3×3 k-mesh, spin-polarised): from 4.1 min (6 steps) to 22 min (25 steps) on 16 vCPUs (Intel Xeon), summing to 59 min.", "r²SCAN relaxation in a fixed cell, unfinished (64 atoms, 3×3×3 k-mesh, spin-polarised): 5.0 h on 16 vCPUs (Intel Xeon).", "r²SCAN single point (64 atoms, 3×3×3 k-mesh, spin-polarised): 30 min on 32 vCPUs (Intel Xeon).", "Together these used 245 vCPU-hours.", "Its runs, timed or not, include those on the perfect crystal."]}}